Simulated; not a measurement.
{"formula": "AgCl", "space_group": "Fm-3m", "property": "relaxed structure and ground state", "method": {"name": "vdW-DF3-opt2", "program": "VASP 6.6.1", "in_general": "The crystal is relaxed with density functional theory in VASP, a plane-wave PAW code, using vdW-DF3-opt2, a nonlocal van der Waals functional, with spin. DFT starts from a learned potential's guess (PET-MAD or PET-OMat) where that lies near the starting structure, and from the starting structure too where the guess goes far. A few collinear magnetic orders are tried wherever a moment survives, and the relaxation keeps the starting symmetry unless such an order lowers it. All this is at 0 K, for perfectly ordered crystals, without zero-point energy, spin–orbit coupling or a Hubbard U. VASP gives the energies, forces and stresses, and our own optimiser moves the atoms and the cell, with the stress corrected for the finite cutoff."}, "structure": {"cell": {"a": 5.512}, "sites": [["Ag", "4a", 0, 0, 0], ["Cl", "4b", 0.5, 0.5, 0.5]], "relaxed_in": "vdW-DF3-opt2", "starting_structure": "a measured one from the Crystallography Open Database", "before_relaxation": {"space_group": "Fm-3m", "cell": {"a": 5.546}, "sites": [["Ag", "4a", 0, 0, 0], ["Cl", "4b", 0.5, 0.5, 0.5]]}}, "values": {"volume_Å3_per_atom": 20.93, "density_g_per_cm3": 5.69, "formation_energy_eV_per_atom": -0.552, "band_gap_eV": 0.79, "least_direct_gap_eV": 2.95, "magnetic_order": "none"}, "measured": ["Measured at an unlisted temperature: a = 5.546 Å (Hull and Keen, Physical Review B, 1999; COD 9011666). The relaxed volume is 1.8% smaller."], "notes_on_the_results": {"notes": ["Relaxed AgCl: space group Fm-3m, 2 atoms in the primitive cell, 20.93 Å³ per atom, 5.69 g/cm³", "Neighbours: Ag has 6 Cl at 2.76 Å [AgCl₆ octahedron]. Cl has 6 Ag at 2.76 Å. The shortest Ag–Ag distance is 3.90 Å.", "Formation energy: −0.552 eV per atom, from fcc Ag (space group Fm-3m) and Cl₂ molecules.", "Magnetism: no moments. No lower state came from starting with parallel or opposed spins.", "Band gap (vdW-DF3-opt2): 0.79 eV, indirect, from L to Γ. The least direct gap is 2.95 eV, at a point near k = (0.11, 0.11, 0). Here k is in the reciprocal axes of the conventional cell."]}, "run_times": {"this_calculation": ["VASP, vdW-DF3-opt2 single point, 5 runs: from 10 s (2 atoms, 6×6×6 k-mesh, light settings) to 26 s (4 atoms, 108 k-points, spin-polarised, light settings) on 16 vCPUs (AMD EPYC), summing to 80 s.", "The learned potential PET-OMat, finite-difference Hessian to precondition DFT's relaxation (2 atoms): 8 s on 4 vCPUs (AMD EPYC).", "VASP, vdW-DF3-opt2 relaxation (2 atoms, 6×6×6 k-mesh, 3 steps): 26 s on 16 vCPUs (AMD EPYC).", "VASP, vdW-DF3-opt2 single point with band energies (2 atoms, 8×8×8 k-mesh, bands at 131 k-points): 24 s on 16 vCPUs (AMD EPYC).", "Together these used 35 vCPU-minutes."]}}